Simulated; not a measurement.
{"formula": "K3Y3PuSe8", "space_group": "R-3m", "property": "electric field gradients and quadrupole couplings", "method": {"name": "r²SCAN+rVV10", "program": "dft", "known_error": "In our tests on 74 crystals, none a known magnet or with a U, 83 quadrupole couplings lay typically 10% from the measured ones, but small ones can be far off, and in four salts with nearly degenerate d orbitals Fe's Mössbauer splittings were mostly 1.6 to 3 times too large."}, "notes": ["The gradients are for atoms at rest. Vzz is the tensor's principal value of largest size. A coupling is the size of eQVzz/h, for the isotope's tabulated quadrupole moment Q (Stone, IAEA, INDC(NDS)-0833, 2021). A site's number counts its element's sites in the structure's order.", "Spin–orbit coupling is left out, which can move the gradients at and beside Pu. In our tests it moved some heavy elements' by next to nothing, and Bi's in Bi₂Se₃ by over half.", "The gradients are those of the magnetic state, whose order, uneven filling of the orbitals or slight distortion can give a site a gradient or an asymmetry that the structure's symmetry forbids. Where it makes a site's atoms differ, the largest is given. An NQR line leaves out the hyperfine field of that order, which would split it.", "The remaining notes are on the crystal's structure and ground state.", "A partly filled 5f shell has several states in r²SCAN, and a calculation can end in one that is up to 0.1 eV per atom above the lowest, with another gap and another ranking of the magnetic orders.", "r²SCAN puts the filled 5f levels of plutonium too high and the empty ones too low, so the real gap may be much wider than r²SCAN's.", "r²SCAN+rVV10 can choose the wrong magnetic order, or give one to a crystal that really has none."], "caution": "The crystal's structure or ground state is in some doubt; see the notes after the results.", "values": {"sites": {"K": {"Vzz_1e21_V_per_m2": -1.34, "asymmetry": 0.2, "Vzz_axis": "at 42° to its shortest bond (to Se)", "isotope": "39K", "quadrupole_coupling_size_MHz": 1.95, "highest_NQR_line_MHz": 0.981}, "Y": {"Vzz_1e21_V_per_m2": 1.64, "asymmetry": 0.53}, "Pu": {"Vzz_1e21_V_per_m2": null}, "Se1": {"Vzz_1e21_V_per_m2": 0.2, "asymmetry": 0.0}, "Se2": {"Vzz_1e21_V_per_m2": 2.97, "asymmetry": 0.75}}}, "structure": {"cell": {"a": 8.334, "c": 22.768}, "sites": [["K", "9d", 0.5, 0, 0.5], ["Y", "9e", 0.5, 0, 0], ["Pu", "3a", 0, 0, 0], ["Se", "6c", 0, 0, 0.264], ["Se", "18h", 0.1657, 0.8343, 0.0673]], "relaxed_in": "r²SCAN+rVV10", "starting_structure": "a calculated one from the Alexandria database"}, "ground_state": {"method": "r²SCAN+rVV10", "program": "dft", "energy_above_hull_meV_per_atom": 40, "magnetic_order": "antiferromagnetic", "kind_of_order_is_decided_in_this_method": false}, "notes_on_the_results": {"notes": ["In 10²¹ V/m², Vzz comes out as +19.9 (asymmetry 0.00) at Pu. That isn't given as a value, since the f shell may be partly filled, and this calculation can't be relied on for which of its orbitals are filled.", "The remaining notes are on the crystal's structure and ground state.", "The ground state's moments on plutonium are the spins alone, without the orbital moments that spin–orbit coupling brings. The real moments on plutonium, and their order, may be quite different, or they may vanish.", "The magnetic order is undecided, since the lowest states are too close to rank with confidence.", "The ground state's band edges weren't searched for again with spin–orbit coupling, so its gap with that may be too wide."]}, "run_times": {"this_property": ["r²SCAN+rVV10 single point with electric field gradients (30 atoms, 49 k-points, spin-polarised): 2.9 min on 16 vCPUs (Intel Xeon)."]}}